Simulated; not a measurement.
{"formula": "ZnCr2GeO6", "space_group": "R3", "property": "magnetocrystalline anisotropy and orbital moments", "method": {"name": "r²SCAN with spin–orbit coupling, in the projected form, by second variation, without the spins' canting", "program": "dft", "known_error": "On insulators with first-row d³ or high-spin d⁵ ions in our tests, it missed the measured anisotropy by up to 0.35 meV per magnetic atom. On eight of those in the DFT code, second variation missed by up to 0.13 meV, which was half of that crystal's measured value, and gave the wrong sign for one with a tiny anisotropy. r²SCAN has no unique form for spins that can tilt. On 60 random magnets with small cells, in the DFT code but with older PAW data and coarser k-meshes, the spin–orbit part in its multicollinear form, which we trust less, differed from the projected form's by a median of 21%, and had the other sign for 6."}, "notes": ["The anisotropy is for 0 K, and includes the dipolar energy. We haven't tested the orbital moments against measurements.", "An element's sites are numbered as they come in the structure.", "The remaining notes are on the crystal's structure and ground state.", "In our tests on oxides, the gap in r²SCAN with a U missed measured ones by 0.5 eV on average, and was about as often too wide as too narrow.", "r²SCAN+U can choose the wrong magnetic order, or give one to a crystal that really has none."], "caution": "Some of these results are doubtful; see the notes after them.", "values": {"anisotropy_constant_MJ_per_m3": 0.013, "anisotropy_energy_meV_per_magnetic_atom": 0.0041, "easy_axis": "c", "direction_is_clear_of_the_known_error": false, "spin_magnetisation_T": 0.71, "orbital_moments_μB": {"spins along c": {"Cr1": -0.023, "Cr2": -0.023}, "spins along a": {"Cr1": -0.022, "Cr2": -0.024}}}, "structure": {"cell": {"a": 5.007, "c": 13.548}, "sites": [["Zn", "3a", 0, 0, 0], ["Cr", "3a", 0, 0, 0.2141], ["Cr", "3a", 0, 0, 0.7197], ["Ge", "3a", 0, 0, 0.519], ["O", "9b", 0.0085, 0.3534, 0.791], ["O", "9b", 0.0512, 0.6827, 0.2836]], "relaxed_in": "r²SCAN+U (U = 1 eV on Cr)", "starting_structure": "a calculated one from the Alexandria database"}, "ground_state": {"method": "r²SCAN+U", "program": "dft", "energy_above_hull_meV_per_atom": 66, "magnetic_order": "ferromagnetic"}, "notes_on_the_results": {"notes": ["Spin–orbit coupling is added to the collinear state by second variation. In r²SCAN the spin moments within atomic spheres are Cr1 2.42, Cr2 2.47 μB. This calculation leaves out the U, so its moments and gap differ from the ground state's. Without spin–orbit coupling, and on a rough k-mesh, the gap is about 2.6 eV.", "The easy axis comes out as c. Spins at right angles to it, along a, cost 0.0041 meV per magnetic atom more, so K = 0.0134 MJ/m³. K is less than semilocal functionals usually miss by in an insulator, so which direction is easier isn't settled.", "In meV per magnetic atom, the energy along a less that along c is made of +0.0027 from spin–orbit coupling in second variation and +0.0014 from the dipolar fields between the atoms (without a sample's shape). Half the change in each element's spin–orbit energy is Zn −0.0003, Cr +0.0026, Ge −0.0003, O +0.0007. That splits what two elements cause together equally between them, and would add up to the first part if second order were exact.", "Orbital moments are means over a site's atoms, projected on orthogonalised (Löwdin) atomic orbitals, in second variation, and positive where parallel to the atom's spin.", "The anisotropy field 2|K|/M would be 0.047 T and the hardness 0.18, but no field, magnetic hardness or energy product is given as a value, since K's sign isn't settled.", "The dipolar part is summed over the spin density of the run without spin–orbit coupling. It leaves out each atom's field on itself, taking an atom to be all the points that lie nearest to it. With touching spheres as the atoms, it would be +0.0028 meV per magnetic atom, in place of +0.0014.", "In its projected form, r²SCAN sees the spin density only along the direction that is being tested, so a tilt of the spins away from that direction has no exchange field. Symmetry lets the spins cant when they lie along some of these directions. The projected form leaves out the energy of that canting, which can exceed the whole anisotropy, and reverse its sign. Second variation in the multicollinear form, which includes canting but can also give an ion a false anisotropy, above all one of spin ½, would make the whole energy along a less that along c −0.0025 meV per magnetic atom, in place of +0.0041, and a the easiest direction.", "The finest k-mesh has 784 points, with a smearing of 0.05 eV. The directions are compared by their free energies at that smearing. The PAW data and the cutoff, of 594 eV, are the defaults of the DFT code."]}, "run_times": {"this_property": ["r²SCAN single point (10 atoms, 98 k-points, spin-polarised): 16 s on 4 vCPUs (Intel Xeon).", "NumPy and SciPy, dipolar sum over the spin density: 6 s on 4 vCPUs (Intel Xeon).", "r²SCAN single point with force-theorem magnetic anisotropy, continued from the converged state, 3 runs (10 atoms, 98 k-points, spin-polarised): from 23 s to 95 s (784-point k-mesh for the non-self-consistent bands) on 4 vCPUs (Intel Xeon), summing to 3.5 min.", "Together these used 16 vCPU-minutes."]}}